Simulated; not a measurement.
{"formula": "Na4MnSn3S8", "space_group": "R-3m", "property": "electric field gradients and quadrupole couplings", "method": {"name": "r²SCAN", "program": "dft", "known_error": "In our tests on 74 crystals, none a known magnet or with a U, 83 quadrupole couplings lay typically 10% from the measured ones, but small ones can be far off, and in four salts with nearly degenerate d orbitals Fe's Mössbauer splittings were mostly 1.6 to 3 times too large."}, "notes": ["The gradients are for atoms at rest. Vzz is the tensor's principal value of largest size. A coupling is the size of eQVzz/h, for the isotope's tabulated quadrupole moment Q (Stone, IAEA, INDC(NDS)-0833, 2021). A site's number counts its element's sites in the structure's order.", "Spin–orbit coupling is left out, which can move the gradients at and beside Sn. In our tests it moved some heavy elements' by next to nothing, and Bi's in Bi₂Se₃ by over half.", "The gradients are those of the magnetic state, whose order, uneven filling of the orbitals or slight distortion can give a site a gradient or an asymmetry that the structure's symmetry forbids. Where it makes a site's atoms differ, the largest is given. An NQR line leaves out the hyperfine field of that order, which would split it.", "The remaining notes are on the crystal's structure and ground state.", "Without a U, r²SCAN can turn an insulating sulfide or selenide with moments into a metal, as r²SCAN did GaV₄S₈ in our tests, though most such metals had no gap in HSE06 either.", "r²SCAN can give a metal moments that are too large, or that the real one lacks, and can choose the wrong order."], "caution": "Some of these results are doubtful; see the notes after them.", "structure": {"cell": {"a": 7.638, "c": 19.994}, "sites": [["Na", "3a", 0, 0, 0], ["Na", "9e", 0.5, 0, 0], ["Mn", "3b", 0, 0, 0.5], ["Sn", "9d", 0.5, 0, 0.5], ["S", "6c", 0, 0, 0.2435], ["S", "18h", 0.1642, 0.8358, 0.5726]], "relaxed_in": "r²SCAN", "starting_structure": "a calculated one from the Alexandria database"}, "values": {"sites": {"Na1": {"Vzz_1e21_V_per_m2": -0.27, "asymmetry": 0.0, "Vzz_axis": "along c", "isotope": "23Na", "quadrupole_coupling_size_MHz": 0.683, "highest_NQR_line_MHz": 0.341}, "Na2": {"Vzz_1e21_V_per_m2": -0.44, "asymmetry": 0.24, "Vzz_axis": "along c", "isotope": "23Na", "quadrupole_coupling_size_MHz": 1.1, "highest_NQR_line_MHz": 0.557}, "Mn": {"Vzz_1e21_V_per_m2": 0.51, "asymmetry": 0.0, "isotope": "55Mn", "quadrupole_coupling_size_MHz": 4.05, "highest_NQR_line_MHz": 1.22}, "Sn": {"Vzz_1e21_V_per_m2": 4.17, "asymmetry": 0.21}, "S1": {"Vzz_1e21_V_per_m2": -0.95, "asymmetry": 0.0, "isotope": "33S", "quadrupole_coupling_size_MHz": 1.59, "highest_NQR_line_MHz": 0.797}, "S2": {"Vzz_1e21_V_per_m2": -7.36, "asymmetry": 0.15, "isotope": "33S", "quadrupole_coupling_size_MHz": 12.3, "highest_NQR_line_MHz": 6.19}}}, "ground_state": {"method": "r²SCAN", "program": "dft", "energy_above_hull_meV_per_atom": 50, "magnetic_order": "antiferromagnetic", "kind_of_order_is_decided_in_this_method": false}, "notes_on_the_results": {"notes": ["At Mn, Sn, S1 and S2, a coarser mesh of k-points may change the gradient by up to a quarter, or by 0.04 × 10²¹ V/m² where it is small.", "The remaining notes are on the crystal's structure and ground state.", "The magnetic order is undecided, since the lowest states are too close to rank with confidence."]}, "run_times": {"this_property": ["r²SCAN single point with electric field gradients, 2 runs (32 atoms, spin-polarised): 49 s (108 k-points) and 71 s (196 k-points) on 16 vCPUs (Intel Xeon)."]}}